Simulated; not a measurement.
{"formula": "C6H16Cl2CuN8O2S2", "space_group": "P2_1/c", "property": "Bader charges", "method": {"name": "r²SCAN+rVV10, with Bader's analysis of the density", "program": "our DFT code", "known_error": "In our tests on over 100 crystals, our DFT code's and VASP's mean charges of an element differed by 0.01 e in the median, and by about 0.3 e at most, in perchlorates, where our DFT code's match a calculation with all the electrons."}, "notes": ["Sites are numbered by element in the order of the structure's list, and are given only where an element's atoms differ by 0.05 e or more.", "A Bader charge is not an oxidation state: in a salt it's usually smaller, and in an alloy it also counts how the atoms share the space.", "Our own script averages the atoms' charges, and gives any maximum of the density on a bond between two like atoms of a non-metal or metalloid to those atoms.", "The remaining notes are on the crystal's structure and ground state.", "Without a U, the gap in r²SCAN+rVV10 of a compound with moments on an open d shell can be several times too narrow.", "r²SCAN+rVV10 can choose the wrong magnetic order, or give one to a crystal that really has none."], "caution": "The crystal's structure or ground state is in some doubt; see the notes after the results.", "values": {"mean_charges_e": {"Cu": 0.94, "C": 0.61, "O": -1.26, "N": -0.84, "H": 0.38, "S": 0.07, "Cl": -0.76}, "charges_of_unlike_sites_e": {"C1": 0.76, "C2": -0.01, "C3": 1.08, "N1": -0.74, "N2": -0.95, "N3": -0.9, "N4": -0.78, "H1": 0.48, "H2": 0.48, "H3": 0.09, "H4": 0.09, "H5": 0.61, "H6": 0.06, "H7": 0.62, "H8": 0.58}, "mean_basin_volumes_Å3": {"Cu": 11.1, "C": 7.8, "O": 19.8, "N": 12.0, "H": 3.8, "S": 28.0, "Cl": 33.5}}, "structure": {"cell": {"a": 9.289, "b": 9.827, "c": 8.315, "beta": 92.2}, "sites": [["Cu", "2a", 0, 0, 0], ["C", "4e", 0.2974, 0.0866, 0.9488], ["C", "4e", 0.3043, 0.0726, 0.5122], ["C", "4e", 0.3324, 0.09, 0.6859], ["O", "4e", 0.354, 0.6971, 0.3773], ["N", "4e", 0.0899, 0.0241, 0.7815], ["N", "4e", 0.2324, 0.0696, 0.8005], ["N", "4e", 0.4318, 0.1226, 0.9185], ["N", "4e", 0.4548, 0.1241, 0.7571], ["H", "4e", 0.0329, 0.0952, 0.7128], ["H", "4e", 0.0891, 0.566, 0.2162], ["H", "4e", 0.2155, 0.138, 0.4702], ["H", "4e", 0.2714, 0.5322, 0.9863], ["H", "4e", 0.2631, 0.7282, 0.4212], ["H", "4e", 0.401, 0.0962, 0.4479], ["H", "4e", 0.3959, 0.7258, 0.8212], ["H", "4e", 0.5171, 0.1492, 1], ["S", "4e", 0.2187, 0.0589, 0.1248], ["Cl", "4e", 0.0613, 0.7131, 0.012]], "relaxed_in": "r²SCAN+rVV10", "starting_structure": "a measured one from the Crystallography Open Database"}, "ground_state": {"method": "r²SCAN+rVV10", "program": "our DFT code", "energy_above_hull_meV_per_atom": 212, "magnetic_order": "ferromagnetic", "kind_of_order_is_decided_in_this_method": false}, "notes_on_the_results": {"notes": ["The remaining notes are on the crystal's structure and ground state.", "The magnetic order is undecided, since the lowest states are too close to rank with confidence."]}, "run_times": {"this_property": ["Our DFT code, r²SCAN+rVV10 single point with Bader charges (74 atoms, 48 k-points, spin-polarised): 2.9 min on 16 vCPUs (Intel Xeon)."]}}